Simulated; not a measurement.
{"formula": "InHf3N2", "space_group": "P6_3/mmc", "property": "electric field gradients and quadrupole couplings", "method": {"name": "r²SCAN", "program": "dft", "known_error": "In our tests on 74 crystals, 83 quadrupole couplings of various elements lay typically 10% from the measured ones, and within 25% four times in five, though small ones can be far off."}, "notes": ["The gradients are for atoms at rest. Vzz is the tensor's principal value of largest size. A coupling is the size of eQVzz/h, for the isotope's tabulated quadrupole moment Q (Stone, IAEA, INDC(NDS)-0833, 2021). A site's number counts its element's sites in the structure's order.", "Spin–orbit coupling is left out, which can move the gradients at and beside In and Hf. In our tests it moved some heavy elements' by next to nothing, and Bi's in Bi₂Se₃ by over half."], "caution": "Some of these results are doubtful; see the notes after them.", "structure": {"cell": {"a": 3.201, "c": 20.257}, "sites": [["In", "2b", 0, 0, 0.25], ["Hf", "2a", 0, 0, 0], ["Hf", "4f", "1/3", "2/3", 0.1287], ["N", "4f", "1/3", "2/3", 0.5632]], "relaxed_in": "r²SCAN", "starting_structure": "a calculated one from the Open Quantum Materials Database"}, "values": {"sites": {"In": {"Vzz_1e21_V_per_m2": -21.1, "asymmetry": 0.0, "Vzz_axis": "along c", "isotope": "115In", "quadrupole_coupling_size_MHz": 393, "highest_NQR_line_MHz": 65.5}, "Hf1": {"Vzz_1e21_V_per_m2": 0.34, "asymmetry": 0.0, "isotope": "177Hf", "quadrupole_coupling_size_MHz": 27.5, "highest_NQR_line_MHz": 5.89}, "Hf2": {"Vzz_1e21_V_per_m2": 10.0, "asymmetry": 0.0, "isotope": "177Hf", "quadrupole_coupling_size_MHz": 818, "highest_NQR_line_MHz": 175}, "N": {"Vzz_1e21_V_per_m2": -0.32, "asymmetry": 0.0, "isotope": "14N", "quadrupole_coupling_size_MHz": 0.16, "highest_NQR_line_MHz": 0.12}}}, "ground_state": {"method": "r²SCAN", "program": "dft", "energy_above_hull_meV_per_atom": 27, "magnetic_order": "none"}, "notes_on_the_results": {"notes": ["By Löwdin's projections, In's p orbital along the axis of Vzz holds 1.02 electrons, and the two across it 0.64 each on average. These counts move charge from anions to cations, so they compare only between sites with like neighbours, and to about 0.03 electron. In our tests such counts followed large changes of a gradient, but not always those of about 10%.", "At Hf1, Hf2 and N, a coarser mesh of k-points may change the gradient by up to a quarter, or by 0.04 × 10²¹ V/m² where it is small."]}, "run_times": {"this_property": ["r²SCAN single point with electric field gradients (12 atoms, 1,600 k-points): 13 s on 16 vCPUs (AMD EPYC).", "r²SCAN single point with electric field gradients (12 atoms, 675 k-points): 25 s on 4 vCPUs (AMD EPYC).", "r²SCAN single point (12 atoms, 768 k-points): 30 s on 4 vCPUs (AMD EPYC).", "Together these used 7.1 vCPU-minutes."]}}